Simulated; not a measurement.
{"formula": "FrCu2BrCl2", "space_group": "P2_1/m", "property": "band gap", "method": {"name": "HSE06, without phonons or spin–orbit coupling, but for the values that name the coupling", "program": "dft", "known_error": "In our tests on 80 compounds of Cu or Ag, HSE06 missed the measured gap by 0.35 eV on average, and was usually too narrow."}, "notes": ["The change that spin–orbit coupling makes to the gap is from HSE06 made self-consistent with it.", "The remaining notes are on the crystal's structure and ground state.", "Nearly all the compounds of Fr from which the hull is built are copies of like elements' compounds, so a missing competing phase is likelier than usual.", "r²SCAN binds monovalent Cu in halides too weakly against divalent Cu and the metal, by 0.3 to 0.5 eV for each Cu atom in our tests against measurement. So it makes the real CuCl, CuBr and CuI unstable, and halides with less Cu too stable."], "structure": {"cell": {"a": 7.575, "b": 5.806, "c": 7.485, "beta": 107.1}, "sites": [["Fr", "2e", 0.1619, 0.25, 0.3243], ["Cu", "4f", 0.3723, 0.4741, 0.845], ["Br", "2e", 0.658, 0.25, 0.8901], ["Cl", "2e", 0.1122, 0.25, 0.8082], ["Cl", "2e", 0.6581, 0.25, 0.3842]], "relaxed_in": "r²SCAN+rVV10", "starting_structure": "a guess, made by putting other elements into another crystal's structure, with its cell estimated from like compounds, by learned potentials and a fit to DFT's volumes"}, "values": {"band_gap_eV": 3.27, "gap_type": "direct", "valence_top_at": "Γ", "conduction_bottom_at": "Γ", "least_direct_gap_eV": 3.27, "band_gap_with_spin_orbit_eV": 3.25, "least_direct_gap_with_spin_orbit_eV": 3.25}, "ground_state": {"method": "r²SCAN+rVV10", "program": "dft", "energy_above_hull_meV_per_atom": 5, "band_gap_eV": 2.01, "band_gap_with_spin_orbit_eV": 1.99, "magnetic_order": "none"}, "run_times": {"this_property": ["HSE06 single point with band energies (12 atoms, 36 k-points, bands at 7 k-points): 16 s on 32 vCPUs (Intel Xeon).", "HSE06 single point (12 atoms, 18 k-points): 9 s on 16 vCPUs (AMD EPYC).", "HSE06+SOC single point (12 atoms, 18 k-points): 5.2 min on 32 vCPUs (Intel Xeon).", "Together these used 3.0 vCPU-hours."]}}